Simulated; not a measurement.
{"formula": "Cs2AgBi", "space_group": "Cmcm", "property": "effective masses", "method": {"name": "r²SCAN+rVV10 without spin–orbit coupling or phonons, as the bare bands' conductivity masses, averaged over each edge's carriers at 300 K", "program": "The DFT code and BoltzTraP2 26.3.1", "known_error": "Without spin–orbit coupling, masses in compounds of Tl, Pb, Bi, Po or At can be far off, and in our tests on two lead chalcogenides were about four times the measured ones or more."}, "notes": ["A carrier's mass is the harmonic mean over directions.", "The distance to the next band is the least at one k-point, among the states within 0.1 eV of the edge.", "Spin–orbit coupling on its heavy atoms can change the masses markedly.", "Coordinates of k are in the reciprocal axes of the conventional cell.", "The remaining notes are on the crystal's structure and ground state.", "The gap in r²SCAN+rVV10 is typically 20 to 30% too narrow, by our tests.", "With spin–orbit coupling a gap in r²SCAN+rVV10 is usually too narrow, so it needn't be nearer the real one than the gap without."], "caution": "Some of these results are doubtful; see the notes after them.", "values": {"electron_mass_mₑ": 0.25, "electron_masses_by_direction_mₑ": {"along c": 0.24, "along b": 0.25, "along a": 0.28}, "electron_density_of_states_mass_mₑ": 0.25, "effective_density_of_conduction_states_at_300_K_per_cm3": 3.1e+18, "conduction_bottom_at": "Γ", "distance_to_the_next_conduction_band_eV": 0.15, "hole_mass_mₑ": 2.7, "hole_masses_by_direction_mₑ": {"along a": 2.2, "along c": 2.7, "along b": 3.6}, "hole_density_of_states_mass_mₑ": 4.1, "effective_density_of_valence_states_at_300_K_per_cm3": 2.1e+20, "valence_top_at": "Γ", "distance_to_the_next_valence_band_eV": 0.09}, "structure": {"cell": {"a": 11.68, "b": 8.486, "c": 6.868}, "sites": [["Cs", "8g", 0.1688, 0.3394, 0.25], ["Ag", "4a", 0, 0, 0], ["Bi", "4c", 0, 0.7447, 0.25]], "relaxed_in": "r²SCAN+rVV10", "starting_structure": "a calculated one, made by putting other elements into a structure from the Materials Project or the Crystallography Open Database and relaxing it with the learned potential PET-OMat"}, "ground_state": {"method": "r²SCAN+rVV10", "program": "dft", "energy_above_hull_meV_per_atom": 0, "magnetic_order": "none"}, "notes_on_the_results": {"notes": ["With spin–orbit coupling the valence top is at a point near k = (0, 0.44, 0.41), so the holes' masses may differ from these."]}, "run_times": {"this_property": ["r²SCAN+rVV10 single point with band energies (8 atoms, 36 k-points, bands at 36 k-points): 10 s on 4 vCPUs (AMD EPYC).", "r²SCAN+rVV10 single point with band energies, 5 runs (8 atoms, 36 k-points): from 10 s (bands at 207 k-points) to 19 s (bands at 320 k-points) on 16 vCPUs, summing to 72 s.", "BoltzTraP2, band interpolation and Boltzmann transport (8 atoms, 6 bands, 715 irreducible k-points): 16 s on 4 vCPUs (AMD EPYC).", "Together these used 21 vCPU-minutes."]}}